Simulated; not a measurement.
{"formula": "Y4C2Sb", "space_group": "Cmcm", "property": "electric field gradients and quadrupole couplings", "method": {"name": "r²SCAN", "program": "dft", "known_error": "In our tests on 74 crystals, none a known magnet or with a U, 83 quadrupole couplings lay typically 10% from the measured ones, but small ones can be far off, and in four salts with nearly degenerate d orbitals Fe's Mössbauer splittings were mostly 1.6 to 3 times too large."}, "notes": ["The gradients are for atoms at rest. Vzz is the tensor's principal value of largest size. A coupling is the size of eQVzz/h, for the isotope's tabulated quadrupole moment Q (Stone, IAEA, INDC(NDS)-0833, 2021). A site's number counts its element's sites in the structure's order.", "Spin–orbit coupling is left out, which can move the gradients at and beside Sb. In our tests it moved some heavy elements' by next to nothing, and Bi's in Bi₂Se₃ by over half.", "The gradients are those of the magnetic state, whose order, uneven filling of the orbitals or slight distortion can give a site a gradient or an asymmetry that the structure's symmetry forbids. Where it makes a site's atoms differ, the largest is given. An NQR line leaves out the hyperfine field of that order, which would split it."], "caution": "Some of these results are doubtful; see the notes after them.", "structure": {"cell": {"a": 3.843, "b": 12.333, "c": 12.814}, "sites": [["Y", "4a", 0, 0, 0], ["Y", "4c", 0, 0.4202, 0.25], ["Y", "8f", 0, 0.2613, 0.603], ["C", "8f", 0, 0.3638, 0.0583], ["Sb", "4c", 0, 0.1106, 0.25]], "relaxed_in": "r²SCAN", "starting_structure": "a calculated one from the Alexandria database"}, "values": {"sites": {"Y1": {"Vzz_1e21_V_per_m2": 16.7, "asymmetry": 0.03}, "Y2": {"Vzz_1e21_V_per_m2": -13.5, "asymmetry": 0.28}, "Y3": {"Vzz_1e21_V_per_m2": 2.39, "asymmetry": 0.5}, "C": {"Vzz_1e21_V_per_m2": -0.49, "asymmetry": 0.57}, "Sb": {"Vzz_1e21_V_per_m2": -9.93, "asymmetry": 0.04, "Vzz_axis": "along a", "isotope": "121Sb", "quadrupole_coupling_size_MHz": 130, "highest_NQR_line_MHz": 39.1}}}, "ground_state": {"method": "r²SCAN", "program": "dft", "energy_above_hull_meV_per_atom": 7, "magnetic_order": "antiferromagnetic"}, "notes_on_the_results": {"notes": ["By Löwdin's projections, Sb's p orbital along the axis of Vzz holds 1.34 electrons, and the two across it 1.32 each on average. These counts move charge from anions to cations, so they compare only between sites with like neighbours, and to about 0.03 electron. In our tests an imbalance of under 0.2 electron followed the gradient poorly.", "At Y1, Y2, Y3 and C, a coarser mesh of k-points may change the gradient by up to a quarter, or by 0.04 × 10²¹ V/m² where it is small.", "The remaining notes are on the crystal's structure and ground state.", "Each spin is spread over several atoms or lies between them. The spin density's absolute value adds up to 0.83 μB per formula unit, and the moments within atomic spheres, without their signs, to 0.17. The state that counts as parallel spins has a net moment of 1.00 μB per formula unit. DFT often gives a metal weak moments that the real one lacks, so this one's may not be real."]}, "run_times": {"this_property": ["r²SCAN single point with electric field gradients, 2 runs (28 atoms, spin-polarised): 3.6 min (96 k-points) and 5.9 min (162 k-points) on 4 vCPUs (Intel Xeon).", "r²SCAN single point (28 atoms, 162 k-points, spin-polarised): 8.0 min on 4 vCPUs (Intel Xeon).", "Together these used 70 vCPU-minutes."]}}